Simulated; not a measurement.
{"material": "amorphous SiO₂/largely crystalline HfO₂ with an oxide layer of Ga, at 10.9×10¹⁴ cations/cm²", "family": "thinner and thicker dipole layers between amorphous silica and largely crystalline hafnia", "design": {"dopant": "Ga", "codopant": null, "share": 50, "cations": 12}, "added_cations_1e14_per_cm2": {"Ga": 10.88}, "method": "Learned potentials made this structure. NEP89 quenched the two films, and PET-MAD relaxed them, and then, with every mass set to 25 u, melted the middle of the stack at 5000 K, held it at 3200 K for 4.5 ps, cooled it to 1400 K in 9 ps and then to 100 K, and relaxed it. r²SCAN at 500 eV (PAW, Γ point, dipole correction) then relaxed it for up to 12 steps, towards 0.12 eV/Å. Atoms tagged 0 stayed where the potentials put them, and those tagged 2 moved as one body. The undoped stacks' and crystalline oxides' values were calculated beforehand in the DFT code, with the same PAW files. A threshold shift is the vacuum step of a blank, which is the same stack with a layer of HfO₂, less this stack's. The blank's layer has as many cations as this one. What HSE06 adds to the blank is taken from a blank with eight. No cell was tested for whether bonds still join the silica to the hafnia.", "check_against_measurements": "At this dose the method failed its check. With La, Al and Y, mean shifts from the blank were 0.37 V off, where predicting no shift gives 0.29, though the three came out in the measured order. From the stack with no layer, which wasn't the check's zero, they were 0.20 V off. The measured values were interpolated or scaled from other doses, and the other elements and quantities are unchecked at this one. No measured shift was compared for Ga.", "limits": "There is no silicon channel, gate metal or fixed charge, and the layer was put at the interface by hand. The potentials have no explicit long-range electrostatics. PET-MAD's energies favour large dipoles more than r²SCAN's do, so it probably exaggerates differences between layers. The slab's free faces can set its gap. The melt's height is fixed by an assumed volume for each oxide, which the added thickness mostly repeats.", "note": "This is one small glass. Its step scatters from glass to glass by 0.6 to 1.2 V, depending on the layer, so only the mean of many is a prediction. A state's shares are as the DFT code divides it among the atoms, and another division would give other shares.", "zero_of_the_shifts": "The blank only adds HfO₂ to HfO₂, which should shift nothing, yet its vacuum step lies 0.41 ± 0.05 V from that of the stack with no layer, for an unknown cause. So the zero of these shifts is unsure by about that much, and those from the blank were mostly more negative than the measured ones.", "threshold_shift_of_all_cells_V": {"mean": 0.132, "standard_error": 0.076, "cells": 128, "mean_from_the_stack_with_no_layer": 0.542}, "r2SCAN": {"vacuum_step_hafnia_less_silica_eV": -1.703, "slab_gap_eV": 3.797, "highest_filled_state_shares": {"Si": 0.0, "O": 0.95, "Hf": 0.05, "Ga": 0.0}, "lowest_empty_state_shares": {"Si": 0.02, "O": 0.58, "Hf": 0.06, "Ga": 0.33}, "threshold_shift_V": -0.442, "largest_force_left_eV_per_angstrom": 0.101, "dopants": {"Ga": {"effective_coordination_number": 3.82, "oxygen_bond_angstrom": 1.847, "share_of_its_oxygens_on_Si": 0.26, "share_of_its_oxygens_on_Hf": 0.55}}, "Si_O_Si_bridges": 44, "oxygens_on_one_Si": 8, "O_O_bonds": 0}, "structure_from_the_learned_potentials": {"cell_angstrom": [10.5, 10.5, 30.0], "elements": "Si O O Si O O Si O O O O O O O O O O O Si Si O Si O O O O Si Si O O Si O O Si Si O Si O Si Si O O O O Si Si O O O O O O O Si Si O O O Si Si Si O O Si O O O Si O O O Si O Hf Hf O Hf O O O Hf O O Hf O O O O O O Hf Hf Hf O O O O Hf O Hf Hf O O Hf Hf O O Hf O Hf Hf O Hf O Hf O Hf O O O O O Hf O O Hf O O O Hf O O O O O O O O O O O Hf O Hf O O O O O Ga O O O O O Ga Ga Ga Ga Ga Ga O Ga Ga Ga O O O O O Ga Ga O O", "tags": "110110010111001001101111011001000100010100000111100100100011011010001010111222122112212221121211222211121221122221121111221122121121211221221112111111111111111111111111111111", "positions_angstrom": [[4.068, 9.77, 11.597], [3.764, 6.674, 9.984], [6.627, 9.704, 5.605], [8.38, 3.044, 11.291], [9.011, 6.141, 11.849], [6.718, 4.893, 7.799], [4.509, 2.993, 8.512], [5.861, 2.972, 9.354], [7.6, 8.615, 7.897], [2.762, 9.945, 12.502], [9.76, 7.246, 15.449], [4.73, 7.236, 16.472], [5.556, 5.339, 5.462], [1.045, 4.351, 6.123], [3.79, 9.74, 10.019], [8.348, 3.036, 8.462], [1.243, 9.675, 5.736], [7.738, 4.34, 10.481], [2.434, 5.793, 13.355], [0.204, 8.68, 6.513], [6.589, 10.248, 9.812], [6.623, 0.492, 11.272], [0.41, 8.864, 13.115], [0.214, 7.531, 10.387], [4.457, 6.346, 7.582], [7.24, 1.945, 11.206], [4.61, 6.794, 11.372], [7.862, 9.688, 6.682], [9.864, 2.401, 6.426], [0.146, 4.995, 10.102], [4.021, 10.445, 8.622], [7.293, 3.114, 6.014], [2.915, 6.08, 5.489], [0.536, 3.413, 10.051], [3.371, 5.82, 8.644], [4.822, 3.277, 6.933], [7.117, 3.914, 9.043], [9.106, 9.662, 9.827], [1.555, 5.878, 6.378], [7.535, 6.81, 11.686], [3.652, 4.265, 9.062], [3.831, 10.454, 5.501], [1.917, 5.953, 7.96], [3.85, 1.557, 8.711], [6.113, 4.17, 6.46], [1.131, 10.086, 12.31], [7.492, 7.769, 10.401], [1.084, 5.865, 12.426], [5.107, 0.484, 11.871], [1.891, 1.73, 6.354], [5.171, 9.845, 7.64], [1.485, 3.131, 11.34], [8.015, 0.734, 7.171], [0.844, 2.901, 6.859], [0.031, 6.162, 11.212], [9.223, 9.119, 6.004], [2.683, 10.059, 7.786], [0.941, 3.118, 8.472], [0.077, 9.011, 9.728], [7.662, 9.07, 9.465], [2.395, 0.167, 6.3], [2.418, 5.693, 19.455], [0.536, 0.917, 12.961], [8.362, 2.306, 6.992], [0.972, 9.965, 10.676], [4.749, 7.971, 5.583], [0.517, 7.113, 6.121], [4.431, 6.442, 5.967], [7.558, 10.089, 12.187], [0.293, 8.938, 8.12], [9.721, 2.554, 10.541], [5.069, 9.499, 6.041], [2.617, 9.575, 15.994], [5.854, 0.875, 18.444], [1.129, 9.552, 17.494], [3.708, 9.11, 22.719], [4.825, 7.362, 23.007], [6.19, 0.359, 24.48], [0.369, 3.397, 14.566], [3.706, 5.616, 22.719], [4.823, 0.361, 23.005], [10.281, 7.193, 20.877], [10.383, 5.675, 18.505], [7.489, 9.104, 24.108], [3.708, 2.113, 22.717], [10.145, 3.762, 20.899], [8.958, 5.608, 22.719], [6.234, 2.105, 22.521], [8.633, 0.355, 24.53], [8.254, 2.312, 15.878], [7.712, 1.98, 20.82], [2.24, 9.109, 24.112], [3.654, 3.912, 19.126], [3.384, 3.863, 24.531], [6.012, 2.69, 13.749], [4.707, 4.085, 20.838], [8.633, 3.853, 24.529], [4.823, 3.864, 23.005], [8.638, 7.357, 24.536], [7.485, 2.104, 24.106], [5.99, 5.553, 16.73], [7.437, 2.106, 18.786], [4.445, 2.234, 18.492], [2.238, 2.111, 24.107], [5.934, 8.991, 16.544], [0.942, 3.861, 24.481], [8.96, 9.104, 22.718], [8.774, 6.816, 17.984], [5.273, 5.199, 18.574], [10.077, 7.356, 23.011], [10.073, 3.856, 23.006], [0.989, 9.1, 22.528], [7.488, 5.606, 24.108], [1.077, 10.123, 19.482], [6.34, 8.821, 20.323], [3.389, 7.363, 24.538], [0.728, 1.746, 19.535], [4.964, 0.361, 16.67], [9.979, 8.443, 18.335], [6.103, 0.528, 20.508], [6.236, 9.103, 22.524], [6.196, 7.357, 24.481], [0.689, 5.34, 20.44], [10.326, 10.189, 16.105], [6.192, 3.86, 24.479], [2.237, 5.612, 24.111], [5.515, 9.144, 14.65], [0.984, 2.105, 22.523], [9.728, 0.759, 20.816], [10.034, 9.116, 20.289], [6.236, 5.606, 22.523], [7.912, 4.888, 17.556], [0.986, 5.605, 22.525], [1.995, 3.172, 19.937], [1.896, 0.989, 17.684], [3.384, 0.362, 24.53], [8.957, 2.104, 22.715], [7.41, 6.926, 19.416], [0.946, 7.356, 24.486], [0.942, 0.361, 24.481], [7.452, 3.88, 20.736], [6.231, 5.427, 20.388], [5.242, 7.233, 20.924], [10.074, 0.355, 23.006], [1.881, 7.591, 17.261], [4.953, 4.199, 15.959], [8.151, 9.357, 20.057], [2.883, 4.328, 13.991], [10.044, 2.441, 18.205], [8.497, 3.145, 17.602], [5.424, 9.268, 18.627], [3.127, 2.147, 15.188], [4.829, 8.344, 11.838], [6.08, 6.082, 11.512], [8.326, 9.698, 14.722], [10.045, 8.924, 14.672], [7.615, 3.306, 14.332], [6.923, 9.26, 13.592], [3.091, 7.784, 15.815], [8.216, 6.627, 14.773], [8.602, 0.477, 16.044], [3.728, 6.082, 12.474], [1.893, 3.557, 15.469], [4.492, 3.252, 14.484], [0.493, 2.709, 12.884], [7.357, 5.058, 14.934], [7.48, 7.467, 13.239], [7.326, 7.316, 16.492], [7.384, 10.324, 17.236], [2.269, 6.828, 14.563], [3.237, 0.821, 16.416], [1.605, 5.89, 17.77], [2.278, 4.354, 17.077], [8.82, 3.273, 12.849]]}, "structure_after_r2SCAN": {"cell_angstrom": [10.5, 10.5, 30.0], "elements": "Si O O Si O O Si O O O O O O O O O O O Si Si O Si O O O O Si Si O O Si O O Si Si O Si O Si Si O O O O Si Si O O O O O O O Si Si O O O Si Si Si O O Si O O O Si O O O Si O Hf Hf O Hf O O O Hf O O Hf O O O O O O Hf Hf Hf O O O O Hf O Hf Hf O O Hf Hf O O Hf O Hf Hf O Hf O Hf O Hf O O O O O Hf O O Hf O O O Hf O O O O O O O O O O O Hf O Hf O O O O O Ga O O O O O Ga Ga Ga Ga Ga Ga O Ga Ga Ga O O O O O Ga Ga O O", "tags": "110110010111001001101111011001000100010100000111100100100011011010001010111222122112212221121211222211121221122221121111221122121121211221221112111111111111111111111111111111", "positions_angstrom": [[4.077, 9.742, 11.589], [3.719, 6.664, 9.997], [6.627, 9.704, 5.605], [8.399, 2.986, 11.248], [9.025, 6.092, 11.832], [6.718, 4.893, 7.799], [4.509, 2.993, 8.512], [5.858, 2.981, 9.357], [7.6, 8.615, 7.897], [2.77, 9.869, 12.5], [9.744, 7.128, 15.412], [4.709, 7.13, 16.351], [5.556, 5.339, 5.462], [1.045, 4.351, 6.123], [3.782, 9.743, 10.016], [8.348, 3.036, 8.462], [1.243, 9.675, 5.736], [7.755, 4.311, 10.486], [2.438, 5.724, 13.316], [0.204, 8.68, 6.513], [6.581, 10.199, 9.823], [6.628, 0.458, 11.274], [0.405, 8.797, 13.09], [0.206, 7.5, 10.355], [4.457, 6.346, 7.582], [7.249, 1.903, 11.154], [4.611, 6.775, 11.354], [7.862, 9.688, 6.682], [9.864, 2.401, 6.426], [0.136, 4.956, 10.081], [4.021, 10.445, 8.622], [7.293, 3.114, 6.014], [2.915, 6.08, 5.489], [0.543, 3.381, 10.046], [3.371, 5.82, 8.644], [4.822, 3.277, 6.933], [7.117, 3.914, 9.043], [9.107, 9.651, 9.83], [1.555, 5.878, 6.378], [7.534, 6.722, 11.618], [3.652, 4.265, 9.062], [3.831, 10.454, 5.501], [1.917, 5.953, 7.96], [3.85, 1.557, 8.711], [6.113, 4.17, 6.46], [1.139, 10.029, 12.313], [7.529, 7.714, 10.362], [1.111, 5.832, 12.365], [5.115, 0.452, 11.878], [1.891, 1.73, 6.354], [5.171, 9.845, 7.64], [1.478, 3.095, 11.34], [8.015, 0.734, 7.171], [0.844, 2.901, 6.859], [0.036, 6.131, 11.179], [9.223, 9.119, 6.004], [2.683, 10.059, 7.786], [0.941, 3.118, 8.472], [0.076, 8.991, 9.726], [7.671, 9.045, 9.466], [2.395, 0.167, 6.3], [2.43, 5.618, 19.358], [0.555, 0.864, 12.962], [8.362, 2.306, 6.992], [0.979, 9.929, 10.678], [4.749, 7.971, 5.583], [0.517, 7.113, 6.121], [4.431, 6.442, 5.967], [7.582, 10.076, 12.19], [0.293, 8.938, 8.12], [9.732, 2.499, 10.494], [5.069, 9.499, 6.041], [2.547, 9.501, 15.867], [5.77, 0.721, 18.329], [1.102, 9.488, 17.426], [3.671, 8.906, 22.566], [4.788, 7.158, 22.855], [6.153, 0.155, 24.327], [0.372, 3.36, 14.546], [3.669, 5.411, 22.567], [4.786, 0.156, 22.852], [10.251, 7.002, 20.733], [10.396, 5.514, 18.363], [7.452, 8.9, 23.956], [3.671, 1.909, 22.565], [10.136, 3.508, 20.73], [8.921, 5.404, 22.567], [6.197, 1.901, 22.369], [8.596, 0.15, 24.378], [8.22, 2.198, 15.787], [7.643, 1.785, 20.69], [2.203, 8.905, 23.96], [3.632, 3.8, 18.956], [3.347, 3.658, 24.379], [6.023, 2.6, 13.641], [4.69, 3.907, 20.682], [8.596, 3.649, 24.376], [4.786, 3.659, 22.853], [8.6, 7.152, 24.384], [7.448, 1.9, 23.953], [5.956, 5.45, 16.603], [7.332, 1.966, 18.667], [4.362, 2.09, 18.343], [2.2, 1.907, 23.955], [5.931, 8.873, 16.408], [0.904, 3.657, 24.329], [8.922, 8.9, 22.566], [8.782, 6.662, 17.848], [5.256, 5.058, 18.44], [10.04, 7.152, 22.858], [10.036, 3.652, 22.853], [0.951, 8.895, 22.376], [7.451, 5.401, 23.956], [0.994, 10.042, 19.417], [6.285, 8.634, 20.16], [3.352, 7.159, 24.386], [0.631, 1.678, 19.551], [4.929, 0.221, 16.534], [9.946, 8.306, 18.226], [5.986, 0.335, 20.386], [6.199, 8.898, 22.372], [6.159, 7.152, 24.329], [0.709, 5.118, 20.28], [10.279, 10.098, 16.042], [6.154, 3.655, 24.327], [2.2, 5.407, 23.959], [5.451, 9.027, 14.527], [0.947, 1.9, 22.371], [9.623, 0.59, 20.706], [9.976, 8.941, 20.159], [6.198, 5.402, 22.371], [7.886, 4.746, 17.462], [0.948, 5.401, 22.373], [1.929, 3.16, 19.804], [1.884, 0.883, 17.609], [3.346, 0.158, 24.377], [8.92, 1.9, 22.563], [7.408, 6.769, 19.292], [0.909, 7.152, 24.334], [0.905, 0.157, 24.328], [7.442, 3.69, 20.647], [6.226, 5.249, 20.245], [5.214, 7.029, 20.78], [10.036, 0.151, 22.854], [1.898, 7.547, 17.225], [4.942, 4.088, 15.834], [8.086, 9.225, 19.937], [2.887, 4.229, 13.864], [9.962, 2.246, 18.153], [8.446, 3.001, 17.521], [5.381, 9.093, 18.466], [3.123, 2.066, 15.1], [4.883, 8.329, 11.777], [6.063, 6.026, 11.408], [8.263, 9.529, 14.695], [10.02, 8.815, 14.639], [7.61, 3.211, 14.257], [6.881, 9.148, 13.503], [3.065, 7.728, 15.739], [8.213, 6.525, 14.681], [8.559, 0.364, 15.972], [3.759, 6.133, 12.523], [1.928, 3.498, 15.394], [4.488, 3.138, 14.361], [0.482, 2.656, 12.872], [7.35, 4.96, 14.834], [7.438, 7.362, 13.168], [7.315, 7.189, 16.386], [7.343, 10.216, 17.157], [2.21, 6.663, 14.591], [3.205, 0.727, 16.32], [1.627, 5.838, 17.679], [2.32, 4.294, 17.001], [8.856, 3.186, 12.807]]}, "run_times": ["melt and quench of 2 cells with the learned potential PET-MAD, 64 runs (174 atoms): 2,351 to 6,699 s each on 4 vCPUs (AMD EPYC, Intel Xeon).", "r²SCAN relaxation, 128 runs (174 atoms): 99 to 1,350 s each on 16 vCPUs (AMD EPYC, Intel Xeon).", "HSE06 single point, 4 runs (174 atoms): 418 to 975 s each on 16 vCPUs (AMD EPYC, Intel Xeon)."]}